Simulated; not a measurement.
{"film": "amorphous In–Ga–Zn oxide (In:Ga:Zn = 1:3:2)", "defect": "an oxygen vacancy", "method": "Plane-wave PAW DFT in VASP 6.6.1, with the potentials In_d, Ga_d_GW, Zn, O and H, at 450 eV, in a periodic amorphous cell of about 72 metal atoms, made self-consistent at the one k-point (¼, ¼, ¼). Each run begins with a rough one in PBEsol, which in a charged cell gives a BRMIX warning, as it starts from neutral atoms. Every run is a single point at a structure that r²SCAN relaxed in our DFT code, in a cell that a learned potential had quenched. A defect's structure is a minimum from a search about one site. It needn't be the lowest there, nor its charge the stable one. The cell has one defect for about 100 O, and a uniform background cancels any charge. Its O are matched to the perfect film's by the least movement, which also names any vacant site, and a distance from the defect is from the nearest of that site and its H. r²SCAN and LAK are meta-GGAs, and HSE06 is a screened hybrid. A quadrupole coupling, as NMR sees it, is C_Q = eQV_zz/h, where V_zz is the largest principal value in size of the electric field gradient at the nucleus, with the atoms at rest and no spin. η is that tensor's asymmetry, from 0 to 1, and near 1 the sign of C_Q means little. Q is 2.85783 for ²H, −25.58 for ¹⁷O, 772 for ¹¹⁵In, 107 for ⁷¹Ga and 122 for ⁶⁷Zn, in mb (Pyykkö, Mol. Phys. 116, 1328, 2018), the last good to 8%. The cores are frozen, so their polarisation is left out. The atoms described are any H, any hydroxyl's O, the nearest metal to any H on metal and, where electrons are trapped, the nearby metal or pair of metals whose spheres gain most s electrons in r²SCAN. Beside an H, those must also match the metals that hold the electrons in our DFT code. If that leaves no O or no metal, the most changed one is added, which is that within 4 Å whose 1s level the defect moves most, up or down. In, Ga and Zn count as bonded to O within 2.65, 2.35 and 2.5 Å, and to H within 2.45, 2.2 and 2.25, and H to O within 1.3.", "film's_making": "The film is modelled by 8 cubic, periodic and stoichiometric cells of 168 atoms, with no surface and no hydrogen of their own. A learned potential cooled each from a melt, at 10 K/ps from 1,900 to 700 K, at no pressure. r²SCAN relaxed the cells to zero pressure, though a cube keeps a shear stress of about 1 GPa, and aged them: it put a vacancy (neutral, and +2) or a proton at each O, or a hydride beside each metal atom, relaxed, undid that and relaxed again, and kept any form that was over 0.04 eV lower with no O–O or metal–metal bond. A wider search can still find lower ones. A sputtered or ALD film isn't made so, and its structure may differ.", "known_errors": "Against PySCF's r²SCAN with all electrons in 11 small molecules, the gradients at In, Ga and Zn were on average 10 to 12% too small with the usual potentials, and 2 to 4% with semicore ones, which free the next s and p shells. With either they were about 4% too small at O, and 3% too large at H. In four cells of amorphous InGaZnO₄, semicore potentials raised In's by 10%, Ga's by 9% and Zn's by 4%. No value here is corrected for that. In five defects' cells with the usual potentials, a cutoff of 600 eV or four k-points moved an element's in r²SCAN by under 1% on average. No larger cell was tried, and no second code has repeated a film.", "lab_check": "Against seven measured couplings of Zn, Ga and O in crystalline oxides and hydroxides, r²SCAN's median miss was 20%, which misses our bar of 15%, LAK's 20% and HSE06's 18%. r²SCAN's were 20 to 26% too small at three Ga, 43% at the one Zn, and up to 17% too large at three O. With semicore potentials, which we tried afterwards, its median miss was 18%. We found none at In or H, or in a film.", "series": "Quadrupole couplings: oxygen vacancies in amorphous In–Ga–Zn oxide (In:Ga:Zn = 1:3:2)", "cell": {"name": "cell 5, site 78", "atoms_with_no_defect": "In12 Ga36 Zn24 O96", "side_Å": 12.89, "film's_density_g/cm³": 5.48}, "charge": "+2", "metals_about_the_vacant_site_in_the_perfect_film": "InGaZn2", "atoms_within_4_Å_of_the_defect_or_described_below,_by_their_numbers_in_this_cell,_xyz_in_Å": "the vacant site: 0.00 0.00 0.00; Ga 28: -0.81 1.54 0.74; O 96: 0.57 2.00 -0.47; O 148: -1.82 0.08 1.24; Zn 69: 1.33 -1.52 1.09; Zn 61: -1.30 -1.61 -1.08; O 166: 0.00 -2.46 -0.01; O 145: 2.32 0.16 1.19; In 2: 2.53 0.85 -0.78; O 155: 2.28 -1.16 -1.36; O 88: 0.10 1.91 2.35; O 147: 0.48 -1.11 2.97; O 157: -1.96 2.56 -0.36; O 144: -0.50 -1.63 -2.81; Zn 52: -1.47 -1.41 2.66; O 136: -3.11 -1.25 -0.75; Ga 35: 1.29 -1.98 -2.66; Ga 16: -3.62 -0.30 0.73; Ga 23: -0.74 3.20 -1.75; Ga 40: 0.63 0.65 3.61", "nuclei": [{"nucleus": "¹⁷O of atom 166", "is": "the most changed O within 4 Å", "neighbours_(and_how_many_O_each_metal_has)": "Zn at 1.89 Å (3 O), Zn at 1.96 Å (4 O), Zn at 2.00 Å (4 O), Zn at 2.10 Å (4 O)", "from_the_defect_Å": 2.46, "in_the_perfect_film": "Zn at 1.91 Å (4 O), Zn at 1.94 Å (4 O), Zn at 1.97 Å (4 O), Zn at 2.01 Å (5 O)", "moved_from_there_Å": 0.19, "in_the_perfect_film_in_r²SCAN": {"C_Q_MHz": 1.87, "η": 0.81}, "C_Q_MHz": {"r²SCAN": 3.55, "LAK": 3.45, "HSE06": 3.63}, "η": {"r²SCAN": 0.38, "LAK": 0.35, "HSE06": 0.38}}, {"nucleus": "⁶⁷Zn of atom 61", "is": "the most changed metal within 4 Å", "neighbours": "O at 1.87, 1.89 and 1.90 Å; nearest metal Zn at 2.78 Å", "from_the_defect_Å": 2.33, "in_the_perfect_film": "O at 1.93, 1.94, 1.94 and 1.94 Å; nearest metal Zn at 2.92 Å", "moved_from_there_Å": 0.39, "in_the_perfect_film_in_r²SCAN": {"C_Q_MHz": 11.7, "η": 0.59}, "C_Q_MHz": {"r²SCAN": 53.0, "LAK": 53.9, "HSE06": 53.6}, "η": {"r²SCAN": 0.28, "LAK": 0.27, "HSE06": 0.3}}], "other_atoms_within_4_Å": {"columns": "the atom (and its neighbours), its distance from the defect in Å, C_Q in MHz in the perfect film in r²SCAN, the same here in r²SCAN, LAK and HSE06, and η here in r²SCAN", "rows": ["Ga 28 (4 O) 1.89 22.3 31.3 31.3 32.3 0.32", "O 96 (In2Ga2) 2.14 -0.74 -2.48 -2.38 -2.55 0.77", "O 148 (Ga2Zn) 2.20 3.76 5.26 4.96 5.42 0.63", "Zn 69 (4 O, was 5 O) 2.30 -18.3 25.7 26.3 -26.2 0.97", "O 145 (InGaZn) 2.62 5.22 5.26 4.95 5.41 0.75", "In 2 (6 O) 2.78 214 270 267 281 0.47", "O 155 (InGa2) 2.90 5.41 5.03 4.81 5.18 0.57", "O 88 (Ga3) 3.02 6.18 6.20 5.81 6.41 0.34", "O 147 (GaZn3) 3.21 2.79 3.31 3.17 3.38 0.53", "O 157 (Ga2Zn2) 3.24 -2.74 2.75 2.59 2.90 0.85", "O 144 (InGaZn) 3.28 5.56 5.08 4.59 5.32 0.34", "Zn 52 (4 O) 3.35 18.6 -15.6 -15.8 -16.2 0.18", "O 136 (Ga2Zn) 3.43 4.87 4.08 3.78 4.25 0.49", "Ga 35 (4 O) 3.55 16.5 -13.8 -13.9 -14.3 0.86", "Ga 16 (4 O) 3.70 16.2 23.6 23.5 24.3 0.36", "Ga 23 (5 O) 3.72 11.8 -12.7 -12.8 -13.2 0.38", "Ga 40 (4 O) 3.72 7.6 6.9 6.9 7.0 0.61"]}, "run_times": ["r²SCAN ground state, with core levels and field gradients, in VASP, 2 runs (167 to 168 atoms): 504 to 701 s each on 16 vCPUs (Intel Xeon).", "LAK ground state, with core levels and field gradients, in VASP (167 atoms): 782 s on 16 vCPUs (AMD EPYC).", "HSE06 ground state, with core levels and field gradients, in VASP (167 atoms): 3,230 s on 16 vCPUs (AMD EPYC)."]}